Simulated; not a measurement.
{"formula": "SrCa2Pt9", "space_group": "R-3m", "property": "orbital make-up of the electronic states", "method": {"name": "r²SCAN, with Löwdin's projections of the states", "program": "our DFT code", "known_error": "In our tests on 61 crystals, our DFT code and VASP agreed within 0.05 eV on a centre and 1 point on a share nine times in ten, but another choice of orbitals often changes a share by 10 to 60% of itself, and typically moves a centre by 0.1 eV, or by 0.3 for an early metal's d and 0.7 for a metal's p."}, "notes": ["Our DFT code projects the states on free atoms' orbitals, made orthogonal by Löwdin's method, and our own script averages over energy, so counts and shares are approximate.", "A shell's centre is the mean energy of the middle 80% of its filled states, over all its element's atoms, and its marks are the means around their 10% and 90% points. Its count includes its share of the bonds, so a formally empty shell has one too.", "Energies are from the Fermi level, and states are counted down to −12 eV. A shell may have gaps between its marks, so its centre is a mean and needn't be a level. Weight in a distant band can pull a mark far out, and the centre too.", "Densities of states are of both spins, and are converged to about 5%, except beside narrow peaks and in dips. Those at the Fermi level are averaged over about 0.1 eV, so beside a steep edge they take in its tail.", "The rest of the states lies in shells that aren't named, such as most elements' outer s, or in no orbital, as between the atoms. Most metals' empty p shells aren't projected on, so their neighbours' counts and shares take in part of that weight.", "The empty d shells of Sr and Ca are projected on for the shares, and not for the counts.", "The d shells of Sr and Ca are wide enough to take in part of the neighbours' states, so their weight at the Fermi level can be too high.", "These states are calculated without spin–orbit coupling, which would split Pt 5d."], "structure": {"cell": {"a": 5.416, "c": 26.389}, "sites": [["Sr", "3a", 0, 0, 0], ["Ca", "6c", 0, 0, 0.1415], ["Pt", "3b", 0, 0, 0.5], ["Pt", "6c", 0, 0, 0.3318], ["Pt", "18h", 0.1653, 0.8347, 0.2487]], "relaxed_in": "r²SCAN", "starting_structure": "a calculated one from the Open Quantum Materials Database"}, "values": {"filled_shells": {"Pt 5d": {"electrons_per_atom": 9.1, "centre_eV": -3.24, "lower_mark_eV": -5.5, "upper_mark_eV": -1.1}}, "states_at_the_fermi_level_per_eV_per_atom": 0.5, "mean_states_per_eV_per_atom_in_ranges_from_the_fermi_level": {"−1.5 to 0 eV": 0.9, "−0.3 to 0 eV": 0.49, "0 to 0.3 eV": 0.53, "0 to 1.5 eV": 0.42}, "shares_at_the_fermi_level_percent": {"Pt 5d": 78, "Ca 3d": 3, "Sr 4d": 2, "the rest": 17}, "states_at_the_fermi_level_per_eV_per_atom_of_its_element": {"Sr 4d": 0.15, "Ca 3d": 0.087, "Pt 5d": 0.51}}, "ground_state": {"method": "r²SCAN", "program": "our DFT code", "energy_above_hull_meV_per_atom": 0, "magnetic_order": "none"}, "notes_on_the_results": {"notes": ["Within 1.5 eV of the Fermi level the density of states, per eV and atom and averaged over about 0.1 eV, is highest (1.48) at −1.25 eV. Within 1.5 eV of the Fermi level it is lowest (0.23) at +1.10 eV."]}, "run_times": {"this_property": ["Our DFT code, r²SCAN single point with density of states, 2 runs (12 atoms, 8×8×8 k-mesh, 14×14×14 k-mesh for the density of states): 37 s each on 16 vCPUs (AMD EPYC).", "Of these, the runs added for the analysis of the shells (methods run: r²SCAN) used 9.9 vCPU-minutes.", "Of these, the runs added for the analysis of the Fermi level (methods run: r²SCAN) used 9.9 vCPU-minutes.", "A calculation may also rest on runs that weren't added for it."]}}